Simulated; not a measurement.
{"formula": "Sr2Rh3CuSn4", "space_group": "P-4m2", "property": "relaxed structure and formation energy", "method": {"name": "r²SCAN", "program": "dft", "known_error": "On alloys and other crystals with few anions or none in our tests, it missed measured formation enthalpies by 0.05 eV per atom and volumes by 1.5% on average. Its competing phases and elements may have used any of our builds. Put on one zero, their energies agreed within 0.13 meV per atom in nine of ten, but about one magnetic run in fifty ended in another state."}, "notes": ["A learned potential took the relaxation's first steps, and DFT finished it. No distortion of lower symmetry was looked for, except any that an order of spins or orbitals brings, so the crystal may be unstable against one.", "The values with spin–orbit coupling rest on a further run, with no atom moved. All the others leave it out.", "The hull is built from a list of measured and predicted phases of these elements, in the same method. Most of those were relaxed by a learned potential and then loosely by DFT, which in a few left the potential's cell as it was.", "In our tests the cohesive energies of 22 transition metals missed by 0.4 eV per atom on average, and a compound carries its elements' errors in proportion.", "The states at the Fermi level are averaged over about 0.1 eV.", "A label such as Rh1 counts that element's sites, in the structure's order.", "The formation energy is relative to fcc Sr (ferromagnetic in r²SCAN, unlike the real metal; the moments lower that metal by about 8 meV per Sr atom), fcc Rh, fcc Cu and grey Sn.", "Our list of phases has no other structure of this formula, so none was compared.", "r²SCAN puts grey tin, the reference for Sn, about 0.1 eV per atom too far below white tin, the metal (against the real difference in Mehl et al., arXiv:2010.07168). So a metal's formation energy can be about 0.1 eV too high for each Sn atom, as our fit to measured intermetallics also finds, with a wide scatter. That changes its energy above the hull only where elemental Sn is a competing phase."], "values": {"formation_energy_eV_per_atom": -0.571, "energy_above_hull_meV_per_atom": 42, "cohesive_energy_eV_per_atom": 4.26, "band_gap_eV": 0.0, "states_at_fermi_level_per_eV_per_atom": 0.54, "unenhanced_sommerfeld_coefficient_mJ_per_K2_per_mol_of_atoms": 1.27, "density_g_per_cm3": 7.61, "volume_Å3_per_atom": 22.31, "magnetic_order": "none", "formation_energy_with_spin_orbit_eV_per_atom": -0.568, "band_gap_with_spin_orbit_eV": 0.0, "states_at_fermi_level_with_spin_orbit_per_eV_per_atom": 0.55, "dimensions_of_bonding": 3, "is_polar": false, "nearest_neighbours_Å": {"Cu–Sn": 2.63, "Rh–Sn": 2.63, "Sr–Rh": 3.43}, "neighbours": {"Sr": "6 Rh (2 at 3.43 and 4 at 3.53 Å), 2 Cu at 3.43 Å and 8 Sn (4 at 3.50 and 4 at 3.55 Å) [1 more Sn at 3.82 Å]", "Rh1": "4 Sn at 2.63 Å, 4 Cu at 3.26 Å and 4 Sr at 3.43 Å", "Rh2": "5 Sn (1 at 2.63 and 4 at 2.67 Å) and 4 Sr at 3.53 Å", "Cu": "4 Sn at 2.63 Å, 4 Rh at 3.26 Å and 4 Sr at 3.43 Å", "Sn1 and Sn2": "4 Rh at 2.67 Å, 4 Sn at 3.26 Å and 4 Sr at 3.55 Å [distorted cuboctahedron]", "Sn3": "3 Rh at 2.63 Å, 2 Cu at 2.63 Å and 4 Sr at 3.50 Å [1 more Sr at 3.82 Å]"}, "lowest_mixture_of_other_formulas": [{"formula": "SrRh2Sn2", "space_group": "P4/nmm", "share_of_atoms": 0.5, "formation_energy_eV_per_atom": -0.679, "structure_is_from": "OQMD"}, {"formula": "SrRhSn2", "space_group": "Cmcm", "share_of_atoms": 0.4, "formation_energy_eV_per_atom": -0.685, "structure_is_by_analogy": true}, {"formula": "Cu", "share_of_atoms": 0.1}], "energy_above_that_mixture_meV_per_atom": 42}, "structure": {"cell": {"a": 4.615, "c": 10.478}, "sites": [["Sr", "2g", 0, 0.5, 0.2427], ["Rh", "1a", 0, 0, 0], ["Rh", "2g", 0, 0.5, 0.6277], ["Cu", "1b", 0.5, 0.5, 0], ["Sn", "1c", 0.5, 0.5, 0.5], ["Sn", "1d", 0, 0, 0.5], ["Sn", "2g", 0, 0.5, 0.8786]], "relaxed_in": "r²SCAN", "before_relaxation": {"source": "a calculated one from the Alexandria database", "space_group": "P-4m2", "cell": {"a": 4.671, "c": 10.529}, "sites": [["Sr", "2g", 0, 0.5, 0.2426], ["Rh", "1a", 0, 0, 0], ["Rh", "2g", 0, 0.5, 0.6272], ["Cu", "1b", 0.5, 0.5, 0], ["Sn", "1c", 0.5, 0.5, 0.5], ["Sn", "1d", 0, 0, 0.5], ["Sn", "2g", 0, 0.5, 0.8787]]}}, "notes_on_the_results": {"notes": ["No lower state came from starting with parallel or opposed spins."]}, "run_times": {"relaxation_and_ground_state": ["The learned potential PET-MAD, first guess at the structure, which DFT may not use (10 atoms): 9 s on 4 vCPUs (AMD EPYC).", "r²SCAN single point, 8 runs: from 13 s (10 atoms, 144 k-points, light settings) to 66 s (20 atoms, 72 k-points, spin-polarised, light settings) on 4 vCPUs (AMD EPYC), summing to 4.2 min.", "r²SCAN single point (20 atoms, 72 k-points, spin-polarised, light settings): 29 s on 16 vCPUs (AMD EPYC).", "r²SCAN relaxation, 2 runs (10 atoms): 17 s (192 k-points, 6 steps) and 22 s (384 k-points, 5 steps) on 16 vCPUs (AMD EPYC).", "r²SCAN single point with band energies (10 atoms, 196 k-points, bands at 121 k-points): 12 s on 16 vCPUs (AMD EPYC).", "r²SCAN single point with density of states (10 atoms, 147 k-points, 1,176-point k-mesh for the density of states): 16 s on 16 vCPUs (AMD EPYC).", "r²SCAN+SOC single point with density of states (10 atoms, 147 k-points, 1,176-point k-mesh for the density of states): 51 s on 16 vCPUs (AMD EPYC).", "Together these used 56 vCPU-minutes."]}}